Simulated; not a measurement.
{"formula": "La8IrSe4S3", "space_group": "R-3m", "property": "surface energy and work function", "of": {"face": "(0 1 -1 2)", "terminations": ["La4Se2S2, with La4IrSe2S at 3.00 Å beneath it as cut", "La4IrSe2S, with La4Se2S2 at 3.00 Å beneath it as cut"]}, "method": {"name": "r²SCAN+rVV10 on a slab", "program": "dft", "known_error": "In our r²SCAN tests, work functions were 0.2 eV too low on average and up to 0.7 (37 faces of 16 crystals), and five elements' mean surface energies within 21% of measurement; compounds' are untested."}, "notes": ["The surface stress is rough: in our test on one face of a metal, it went from 0.8 to 1.9 N/m with the mesh and the thickness.", "The cut breaks 5.5 La–Se (3.05 to 3.12 Å), 4.2 La–S (2.95 to 2.96 Å), 1.4 La–Ir (2.89 Å) and 1.4 La–La (4.04 Å) bonds per nm², for the two new faces together.", "The slab's two sides differ, so its energy and stress are their means, and any pair of numbers is in the order of the terminations.", "The slab is bare and stoichiometric. A learned potential (PET-OMat) chose its cut and starting positions, from which r²SCAN+rVV10 relaxed it, with its middle held. A reconstruction may have been missed, and no other thickness was tried.", "The values leave out spin–orbit coupling."], "values": {"mean_surface_energy_J_per_m2": 0.8, "work_function_eV": [2.2, 2.77], "mean_tensile_surface_stress_averaged_over_directions_N_per_m": 1.2, "outer_atoms_move_out_from_slab_middle_A": [{"La": -0.17, "S": 0.08, "Se": 0.15}, {"La": -0.08, "S": 0.04, "Ir": -0.01, "Se": 0.06}]}, "structure": {"cell": {"a": 8.461, "c": 20.969}, "sites": [["La", "6c", 0, 0, 0.2546], ["La", "18h", 0.1632, 0.8368, 0.0776], ["Ir", "3a", 0, 0, 0], ["Se", "3b", 0, 0, 0.5], ["Se", "9d", 0.5, 0, 0.5], ["S", "9e", 0.5, 0, 0]], "relaxed_in": "r²SCAN+rVV10", "starting_structure": "a calculated one from the Alexandria database", "slab": {"atoms": 32, "thickness_A": 12.0, "surface_cell": {"a": 8.46, "b": 8.53, "gamma": 90.0}}}, "ground_state": {"method": "r²SCAN+rVV10", "program": "dft", "energy_above_hull_meV_per_atom": 0, "magnetic_order": "none"}, "run_times": {"this_property": ["The learned potential PET-OMat, first guess at the structure, which DFT may not use (16 atoms): 12 s on 4 vCPUs (AMD EPYC).", "The learned potential PET-OMat, screening and relaxations of candidate slabs, 3 runs (at most 112 atoms): from 45 s (1 face) to 2.9 min (13 faces) on 16 vCPUs, summing to 4.5 min.", "r²SCAN+rVV10 relaxation in a fixed cell, 5 runs (32 atoms, 25 k-points, cell with vacuum): from 49 s (5 steps) to 3.6 min (6 steps) on 16 vCPUs, summing to 8.1 min.", "r²SCAN+rVV10 single point, 8 runs: from 27 s (16 atoms, 490 k-points) to 79 s (32 atoms, 49 k-points, cell with vacuum) on 16 vCPUs (AMD EPYC), summing to 6.9 min.", "Together these used 5.2 vCPU-hours.", "These runs were for 5 cuts of its faces together."]}}